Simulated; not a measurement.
{"material": "amorphous Ta₅₈Si₂₅Hf₁₇ oxide", "nominal_atomic_percent": {"Hf": 5.17, "O": 69.6, "Si": 7.6, "Ta": 17.63}, "how_its_cells_were_made": "The learned potential PET-MAD-S 1.6 cooled 6 melts of about 102 atoms (starting temperature 4300 to 4500 K) at 95 to 99 K/ps, with its pressure corrected to DFT's, to 45% of their starting temperature, and then to 300 K in a few ps. VASP, in r²SCAN+rVV10 without spin, then relaxed each glass's atoms and volume at 0 K. Springs kept the hot anions from pairing. So fast a quench leaves more disorder than a real glass has, and the composition may really crystallise or unmix.", "cell": "Number 2 of 6. One cell's values scatter about the glass's.", "atoms_in_the_cell": {"Hf": 5, "O": 71, "Si": 8, "Ta": 18}, "structure": {"method": "A learned potential's quench, last relaxed in r²SCAN+rVV10 by our DFT code.", "cubic_cell_side_angstrom": 11.516, "positions_angstrom": {"Hf": [[8.62, 1.93, 4.5], [5.21, 1.81, 5.17], [9.22, 5.93, 1.22], [8.66, 10.26, 3.66], [5.0, 9.92, 6.51]], "O": [[8.87, 6.81, 11.03], [10.63, 7.44, 1.54], [11.15, 1.54, 7.1], [10.96, 5.71, 5.01], [0.6, 10.12, 0.48], [10.63, 4.66, 1.0], [6.97, 2.68, 4.98], [8.37, 5.39, 5.89], [0.36, 10.52, 6.3], [2.84, 1.76, 8.84], [5.32, 4.64, 1.3], [1.01, 2.72, 0.94], [11.21, 3.99, 9.89], [5.17, 8.81, 4.93], [2.2, 2.82, 3.31], [4.75, 3.88, 10.28], [3.64, 8.93, 8.03], [6.65, 2.47, 9.84], [5.63, 9.48, 9.96], [6.61, 9.1, 7.42], [4.17, 7.11, 11.5], [7.87, 4.49, 0.33], [1.62, 5.56, 8.06], [3.57, 2.55, 1.3], [6.65, 11.26, 0.11], [7.19, 11.48, 8.94], [4.56, 7.7, 2.45], [1.27, 0.85, 4.72], [3.23, 10.15, 3.63], [4.47, 10.54, 1.5], [6.38, 2.13, 1.16], [1.65, 10.86, 8.73], [9.67, 10.62, 7.94], [11.17, 6.68, 9.71], [4.84, 3.61, 4.06], [5.8, 11.48, 5.75], [9.26, 1.91, 9.22], [9.11, 8.35, 9.02], [2.08, 8.58, 1.68], [3.07, 5.58, 2.74], [6.71, 10.01, 2.87], [7.83, 3.61, 7.74], [0.37, 9.75, 3.47], [9.34, 8.38, 3.91], [3.92, 3.91, 7.91], [1.51, 5.92, 0.68], [4.86, 0.56, 9.78], [2.33, 7.16, 9.73], [8.65, 10.22, 5.74], [9.07, 7.73, 6.39], [2.43, 0.41, 11.06], [5.1, 0.93, 3.29], [3.3, 2.18, 5.67], [8.59, 5.94, 3.15], [8.98, 5.79, 8.56], [2.01, 0.42, 2.05], [0.44, 1.42, 9.72], [10.04, 3.29, 4.52], [3.08, 10.78, 6.29], [0.96, 3.49, 5.52], [3.08, 9.45, 10.8], [0.73, 8.14, 7.89], [4.69, 6.52, 9.01], [7.86, 0.71, 2.96], [5.73, 1.96, 7.46], [1.88, 8.77, 5.56], [2.28, 4.32, 10.4], [8.59, 1.3, 6.54], [9.63, 10.17, 1.91], [10.36, 4.09, 7.07], [9.92, 0.27, 4.46]], "Si": [[9.54, 6.91, 9.59], [2.14, 1.99, 1.85], [1.89, 0.68, 9.57], [11.01, 4.13, 5.49], [8.8, 4.8, 7.32], [1.93, 2.32, 4.9], [1.0, 6.88, 8.84], [6.1, 11.06, 10.11]], "Ta": [[4.65, 2.39, 9.0], [7.58, 1.74, 8.18], [0.68, 4.31, 11.51], [9.31, 6.65, 4.73], [11.18, 9.19, 1.81], [4.05, 4.0, 2.53], [10.88, 2.53, 8.71], [8.46, 9.14, 7.41], [2.95, 6.95, 1.38], [10.25, 11.49, 6.4], [4.87, 9.32, 3.14], [3.28, 5.2, 9.06], [6.24, 0.36, 1.92], [1.69, 10.46, 4.63], [6.34, 3.59, 0.01], [1.9, 9.54, 7.35], [2.53, 10.48, 0.76], [4.19, 8.21, 9.84]]}}, "density": {"method": "The volume that VASP's r²SCAN+rVV10 gave after the learned potential's quench.", "known_error": "It was 4% from the measured density (root mean square) in 45 oxide glasses and dense films.", "g_per_cm3": 5.99}, "thermal_conductivity": {"method": "Calculated by the harmonic theory of Allen and Feldman, in r²SCAN+rVV10 without spin, by our plane-wave PAW DFT code. That relaxed the cell's atoms again at its volume, to 0.003 eV/Å, and found its force constants by perturbation theory, at 500 eV and Γ. They were interpolated to 4×4×4 wavevectors, with the long-ranged forces of the Born charges. A mode's diffusivity sums its couplings to the others by the heat flux, and we gave that sum's delta function a Gaussian's standard deviation of 1.2 meV, which is four spacings of the lower half of the modes. The modes have Bose–Einstein statistics, and the structure is frozen at every temperature. Anharmonicity, the long free paths of sound waves, any electrons' heat and a film's interfaces are left out.", "known_error": "It usually reads low, and it failed its check on films. For about 55 bulk oxide glasses at room temperature, it gave a median 0.8 of the measured value, and 0.65 to 1.1 for eight in ten. About a quarter of those were measured as diffusivities, which we multiplied by our own heat capacities. For 19 oxide and nitride films the median was 0.8 too, but that range was 0.5 to 1.6, and it predicted the changes between one laboratory's films no better than assuming none. In–Zn and In–Ga–Zn oxides read 0.45 to 0.75, and no oxide of Hf or Zr could be checked. Other temperatures are nearly unchecked, and the cold values can be much lower still, as Si₃N₄'s was at 100 K.", "at_300_k_w_per_m_k": 0.553, "along_x_y_and_z_at_300_k_w_per_m_k": [0.533, 0.592, 0.535], "by_temperature_w_per_m_k": {"100 K": 0.295, "150 K": 0.391, "200 K": 0.461, "250 K": 0.513, "300 K": 0.553, "400 K": 0.608, "500 K": 0.642, "600 K": 0.664}}, "dielectric_response": {"method": "Perturbation theory in r²SCAN+rVV10 by our DFT code, on a shifted 2×2×2 mesh, with the ions' part from the harmonic modes at Γ. One soft mode can dominate that part in a cell.", "known_error": "These weren't themselves checked against measurements. In 356 oxide cells both constants were a median 2% above those of a method in VASP, whose static constant erred by about 25% against measured oxides. That one was 1.6 to 1.8 times too high for five of nine films with much La or Zr, and only 0.4 to 0.6 of the four highest measured constants, those of Nb₂O₅, SrTa₂O₆, LaLuO₃ and a bismuth borate.", "electronic_dielectric_constant": 3.44, "static_dielectric_constant": 13.1, "mean_born_charges_e": {"Hf": 4.94, "O": -2.2, "Si": 3.78, "Ta": 5.64}}, "run_times": ["r²SCAN+rVV10 relaxation, perturbation theory with a field and Allen–Feldman sums in our DFT code (102 atoms): 698 s on 16 vCPUs (AMD EPYC)."]}